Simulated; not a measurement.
{"formula": "Rb3Ag2HAs4O14", "space_group": "P-1", "property": "band gap", "method": {"name": "HSE06, without phonons or spin–orbit coupling", "program": "dft", "known_error": "We have no test on such magnets, and in our tests on 44 magnetic insulators of 3d metals HSE06 missed the measured gap by 0.7 eV on average."}, "notes": ["Whether the gap is direct is judged in the zone of the magnetic cell, which is twice as large as the crystal's primitive cell and folds its bands.", "The remaining notes are on the crystal's structure and ground state.", "r²SCAN can choose the wrong magnetic order, or give one to a crystal that really has none."], "structure": {"cell": {"a": 5.755, "b": 6.012, "c": 13.355, "alpha": 91.19, "beta": 100.78, "gamma": 117.46}, "sites": [["Rb", "1a", 0, 0, 0], ["Rb", "2i", 0.2089, 0.8618, 0.5655], ["Ag", "2i", 0.0093, 0.7359, 0.2757], ["H", "1e", 0.5, 0.5, 0], ["As", "2i", 0.4074, 0.4534, 0.3444], ["As", "2i", 0.4336, 0.6934, 0.1448], ["O", "2i", 0.2349, 0.1226, 0.8114], ["O", "2i", 0.2536, 0.3825, 0.6183], ["O", "2i", 0.2677, 0.6287, 0.3783], ["O", "2i", 0.2599, 0.8405, 0.1668], ["O", "2i", 0.2825, 0.1694, 0.3815], ["O", "2i", 0.3333, 0.4177, 0.2074], ["O", "2i", 0.3546, 0.5797, 0.0201]], "relaxed_in": "r²SCAN", "starting_structure": "a calculated one from the Open Quantum Materials Database"}, "values": {"band_gap_eV": 2.35, "gap_type": "direct", "least_direct_gap_eV": 2.35, "sizes_of_the_largest_moments_within_atomic_spheres_μB": {"Ag": 0.53}}, "ground_state": {"method": "r²SCAN", "program": "dft", "energy_above_hull_meV_per_atom": 5, "band_gap_eV": 0.92, "magnetic_order": "antiferromagnetic"}, "run_times": {"this_property": ["HSE06 single point with band energies (48 atoms, 8 k-points, bands at 6 k-points, spin-polarised): 2.2 min on 32 vCPUs (Intel Xeon)."]}}